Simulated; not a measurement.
{"formula": "InN", "space_group": "P6_3mc", "property": "a dopant's or impurity's charge states, levels and formation energy", "of": {"defect": "Al on In's site"}, "series": ["Guests on In's site in InN (P6_3mc)", "Al on In's site in different crystals"], "results": {"r²SCAN": {"method": {"name": "r²SCAN supercell at one k-point, searched from several starting structures in PBEsol, corrected for its size, and set against HSE06's band edges, with the energies of the states that are stable or nearly so from a larger supercell of 140 atoms at four k-points", "program": "VASP 6.6.1 for the supercells and the alignment of the band edges, and our DFT code for the host's permittivities, gap in HSE06 and competing phases, with our own scripts for the search, the relaxations and the size correction", "known_error": "As it's run here, against 16 measured levels of s and p elements on a site (12 in Si or Ge), this method was 0.09 eV off on average, or 7% of the gap (34% at worst), where guessing mid-gap is 31% off. That passed our mark. It gave no value for 2 more. For impurities of all sorts it missed our pass mark in Ge, since it lacked over a fifth of the levels and it often mistook the change from one guest to another: 29 levels were 24% of the gap off on average, and mostly too high. The tests of the method as it's run here weren't blind: the calculation, and our rules for which values count, were refined after results on those cases had been seen, though nothing was fitted to them. Formation energies were checked only for 8 interstitial 3d metals in Si, and were 0.43 eV (16%) from measured ones on average, and mostly too low.", "formation_energies": "They are VASP's, all raised by 0.10 eV, which is our DFT code's difference from it on single points at a charge of 0, each with its own elements. That is because VASP's PAW files here are lighter."}, "values": {"host_band_gap_in_HSE06_eV": 0.68, "stable_charges": [0], "transition_levels": [], "formation_energy_with_fermi_level_at_valence_band_top_eV": {"0": 0.45}, "formation_energy_with_fermi_level_in_mid_gap_eV": 0.45, "growth_for_these_energies": {"chemical_potentials_from_elements_at_0_K_eV": {"Al": -3.06, "In": 0.0}, "in_equilibrium_with": ["elemental In", "solid AlN from the Materials Project"]}}, "bader_charges": {"method": "Bader's partition of r²SCAN's density in our DFT code, on VASP's structures and spins, in units of e. They are usually much smaller than formal charges.", "by_the_cell's_charge": {"0": {"guest": 2.49, "atom_that_it_replaces": 1.55, "nearest_neighbours": [{"element": "N", "count": 4, "mean_charge": -1.77, "in_the_perfect_crystal": -1.55}]}}}, "second_code": {"method": "Our DFT code repeated the stable states in r²SCAN as single points on VASP's structures and spins, with its own PAW files and its own energies of the elements. It then searched each for a lower electronic state, with the spin free and the atoms held. The structures, the band edges, any change in a larger supercell and any hydrogen-like estimate are taken from the first calculation, so those aren't checked.", "formation_energy_from_the_elements_in_mid_gap": {"VASP_eV": -2.7, "dft_eV": -2.61, "difference_as_percent": 3.6}, "search_by_charge": {"0": "It found no state more than 0.05 eV lower."}}}, "HSE06": {"method": {"name": "HSE06 supercell at one k-point, with the atoms relaxed from where r²SCAN left them after a search in PBEsol, and corrected for its size, with r²SCAN's changes of energy in a larger supercell of 140 atoms at four k-points", "program": "Our DFT code, after the semilocal runs in VASP 6.6.1, with our own scripts for the search, the relaxations and the size correction", "known_error": "As it's run here, against 18 measured levels of s and p elements on a site (13 in Si or Ge), this method was 0.08 eV off on average, or 9% of the gap (36% at worst), and mostly too high, where guessing mid-gap is 32% off. That passed our mark. For impurities of all sorts it missed our pass mark in Ge, since it lacked over a fifth of the levels and it often mistook the change from one guest to another: 30 levels were 24% of the gap off on average, and mostly too high. The tests of the method as it's run here weren't blind: the calculation, and our rules for which values count, were refined after results on those cases had been seen, though nothing was fitted to them."}, "values": {"host_band_gap_eV": 0.68, "stable_charges": [0], "transition_levels": []}}, "DD-RSH-CAM": {"method": {"name": "DD-RSH-CAM supercell at one k-point, with the atoms relaxed from where r²SCAN left them after a search in PBEsol, and corrected for its size, with r²SCAN's changes of energy in a larger supercell of 140 atoms at four k-points", "program": "Our DFT code, after the semilocal runs in VASP 6.6.1, with our own scripts for the search, the relaxations and the size correction", "known_error": "As it's run here, against 16 measured levels of s and p elements on a site (13 in Si or Ge), this method was 0.10 eV off on average, or 10% of the gap (42% at worst), and mostly too high, where guessing mid-gap is 31% off. That passed our mark. It gave no value for 2 more. For impurities of all sorts it missed our pass mark in Ge, since it lacked over a fifth of the levels and it often mistook the change from one guest to another: 30 levels were 23% of the gap off on average, and mostly too high. The tests of the method as it's run here weren't blind: the calculation, and our rules for which values count, were refined after results on those cases had been seen, though nothing was fitted to them."}, "values": {"host_band_gap_eV": 0.68, "stable_charges": [0], "transition_levels": []}}}, "agreement": "The functionals r²SCAN, HSE06 and DD-RSH-CAM agree that this defect stays neutral, with no donor or acceptor level. These results aren't independent: the hybrids start from r²SCAN's structures and spins, or from each other's, and try no other charge, and r²SCAN takes HSE06's band edges.", "formation_energy_from_the_elements_in_mid_gap": {"about": "The guest comes from its element at 0 K, and any atom that it replaces returns to its own, so no compound limits their chemical potentials. The Fermi level is in the middle of HSE06's gap, and each method has its own lowest charge there. The elements have r²SCAN's structures and magnetic orders in each method, but for weak moments and moves worth under 0.05 eV, and any change that r²SCAN found in a larger supercell is added in each. Unless it's noted otherwise, the r²SCAN and rev-vdW-DF2 values are VASP's, shifted by our DFT code's difference from it on single points in r²SCAN. The HSE06 value comes from the same code and supercells as its levels, with no dispersion forces. The rev-vdW-DF2 value comes from single points in VASP on r²SCAN's structures and spins, at each charge within 0.5 eV of the lowest in r²SCAN. HSE06's and rev-vdW-DF2's formation energies haven't been checked against measurements.", "r²SCAN": {"program": "VASP, shifted towards our DFT code", "charge": 0, "energy_eV": -2.61}, "HSE06": {"program": "our DFT code", "charge": 0, "energy_eV": -2.6, "by_charge_with_fermi_level_at_valence_band_top_eV": {"0": -2.6}}, "rev-vdW-DF2": {"program": "VASP, shifted towards our DFT code", "charge": 0, "energy_eV": -2.82}, "agreement": {"on_the_sign": "they agree", "spread_eV": 0.22, "spread_as_percent_of_the_mean_size": 8}}, "explaining_quantities": {"about": "These are for the first supercell, and the charges that came out stable, except those whose energy is only an estimate. Each functional relaxes from the last one's structure, and stops once it's predicted to gain under 8 meV more (16 in r²SCAN, after its first step), so distances may be a few hundredths of an Å off its own minimum, or still the last one's. One k-point can split bonds that should be equal, by as much as 6% for a soft centre in a narrow gap, and so a splitting of that size doesn't show a real distortion. A guest's move off its site may be false too. Orbitals are Kohn–Sham ones at the supercell's one k-point, which misses the band edges, and count from that functional's own valence-band top with no correction for the cell's charge, so they aren't transition levels. The nearest atoms needn't all be bonded.", "host_band_edges_on_r²SCAN's_structure_with_the_mean_potentials_aligned": {"r²SCAN": {"valence_band_top_eV": 0.0, "conduction_band_bottom_eV": 0.08}, "HSE06": {"valence_band_top_eV": -0.49, "conduction_band_bottom_eV": 0.19}}, "host_static_permittivity_in_HSE06_principal_values": [12.0, 12.0, 13.5], "r²SCAN": {"moments_and_shares": "within VASP's atomic spheres", "nearest_atoms_of_the_replaced_atom_Å": {"N": [2.16, 2.16, 2.16, 2.17]}, "by_charge": {"0": {"nearest_atoms_Å": {"N": [1.93, 1.94, 1.94, 1.94]}, "guest_off_its_site_Å": 0.01, "largest_move_of_a_host_atom_Å": 0.23, "the_cell's_moment_μB": 0, "highest_filled_orbital": {"eV": -0.13, "percent_on_the_guest": 0}, "lowest_empty_orbital": {"eV": 1.37, "percent_on_the_guest": 0}}}}, "HSE06": {"moments_and_shares": "Hirshfeld's and Voronoi's, in our DFT code", "nearest_atoms_of_the_replaced_atom_Å": {"N": [2.16, 2.16, 2.16, 2.17]}, "by_charge": {"0": {"nearest_atoms_Å": {"N": [1.94, 1.95, 1.95, 1.95]}, "guest_off_its_site_Å": 0.01, "largest_move_of_a_host_atom_Å": 0.22, "the_cell's_moment_μB": 0, "highest_filled_orbital": {"eV": -0.18, "percent_on_the_guest": 0}, "lowest_empty_orbital": {"eV": 1.99, "percent_on_the_guest": 1}}}}, "DD-RSH-CAM": {"moments_and_shares": "Hirshfeld's and Voronoi's, in our DFT code", "nearest_atoms_of_the_replaced_atom_Å": {"N": [2.16, 2.16, 2.16, 2.17]}, "by_charge": {"0": {"nearest_atoms_Å": {"N": [1.93, 1.95, 1.95, 1.95]}, "guest_off_its_site_Å": 0.01, "largest_move_of_a_host_atom_Å": 0.22, "the_cell's_moment_μB": 0, "highest_filled_orbital": {"eV": -0.2, "percent_on_the_guest": 0}, "lowest_empty_orbital": {"eV": 2.16, "percent_on_the_guest": 1}}}}}, "structure": {"host": {"relaxed_in": "r²SCAN", "relaxed_by": "our DFT code", "cell": {"a": 3.547, "c": 5.722}, "sites": [["In", "2b", "1/3", "2/3", 0], ["N", "2b", "1/3", "2/3", 0.3794]], "starting_structure": "a measured one from the Crystallography Open Database"}, "defect_in_r²SCAN": {"supercell_vectors_Å": [[10.642, 0.0, 0.0], [5.321, 9.217, 0.0], [0.0, 0.0, 11.444]], "the_16_nearest_atoms_from_the_guest_by_charge_Å": {"0": [["N", 0.0, 0.0, 1.93], ["N", 0.01, 1.84, -0.62], ["N", -1.59, -0.92, -0.62], ["N", 1.6, -0.91, -0.62], ["In", 0.0, 2.01, 2.79], ["In", 1.74, -1.01, 2.79], ["In", -1.74, -1.01, 2.79], ["In", 0.0, 2.01, -2.82], ["In", 1.74, -1.01, -2.82], ["In", -1.74, -1.01, -2.82], ["In", -3.5, 0.01, -0.01], ["In", -1.74, -3.04, -0.01], ["In", -1.75, 3.04, -0.02], ["In", 1.76, -3.03, -0.02], ["In", 1.76, 3.04, -0.02], ["In", 3.51, 0.01, -0.02]]}}}, "notes": {"on all the methods": ["Charges from +2 to −2 were calculated, in a supercell of 72 atoms whose images lie 10.6 Å apart. There, at one mean-value k-point, away from Γ, VASP relaxed 24 defect structures with PBEsol, and then, with r²SCAN, the best at each charge that the defect held. A relaxation stops, often at its first step in the second functional, once it is predicted to gain under 4 meV more in the first or 8 meV in the second (16 after its first step), and that gain is counted. One that runs out of steps may have up to 50 meV left. The size correction (after Kumagai and Oba) uses a static permittivity of 12.0 to 13.5 by axis, from our DFT code's perturbation theory with HSE06. That permittivity may not be converged. Of the structures in PBEsol, 4 began from random distortions, at a charge of 0. Where PBEsol left other forms near the best there, the lowest few were relaxed in r²SCAN too. That stage found no clearly lower state that is counted.", "An electron that might trap itself beside it wasn't sought.", "Only the nearest neighbours are listed, so longer bonds may be left out.", "Every value leaves out spin–orbit coupling.", "The host was relaxed with its symmetry kept. On a coarser k-mesh that both codes took, VASP's gap with the supercell's PAW files differs from our DFT code's in HSE06 by −0.010 eV (−1.4%), and in DD-RSH-CAM by +0.002 eV (+0.3%).", "DD-RSH-CAM's share of exact exchange comes from the electronic permittivity in HSE06, since r²SCAN nearly closes the gap, and wasn't made self-consistent. Fitted to the screening in the random-phase approximation on r²SCAN's bands, its inverse range is 1.35 Å⁻¹.", "The search can still miss a lower structure. In 91 settled defects of a random sample, twelve further random starting structures at each charge that they held lowered the least energy at some Fermi level by over 0.1 eV in 11, in r²SCAN's first supercell. The median of those falls was 0.4 eV (17% of the gap), and the largest 1.9 eV. Counting unstable charges too, 27 of 424 states fell by over 0.1 eV. This record's values include no such further random structures.", "To scale any error here, 0.1 eV is 15% of this crystal's gap in HSE06. The tests and other runs of ours that the methods' notes cite mostly used earlier builds of the programs."], "on r²SCAN": ["Aligned by the mean electrostatic potential, HSE06's valence-band top lies 0.49 eV below r²SCAN's, and its conduction-band bottom 0.11 eV above r²SCAN's, whose gap is 0.08 eV with the supercell's settings. Unless it is said below, a deep level stays put while those edges move, so its depth changes by that edge's shift.", "With r²SCAN, VASP also relaxed the states that are stable or nearly so in a larger supercell, of 140 atoms whose images lie 13.6 Å apart, and corrected them likewise. That changed their energies by −0.06 eV at 0. In that cell they and the perfect crystal were last relaxed with four k-points in place of one, which by itself changed their energies by up to 0.01 eV. The results include those changes, while the structures are the first cell's. Any other charge takes the change of the nearest one that was repeated. Counting from the valence-band top, the first cell alone gave no level in the gap.", "The defect is neutral at every Fermi level, with no level in the gap.", "At a charge of 0, it has 4 N at 1.94 Å, where In had 4 N at 2.16 Å.", "By these energies the crystal can't form from N₂ at 1000 K and 1 bar (−1.03 eV for N), so the growth that needs the least of that gas is taken, whether or not it is the best.", "With the Fermi level at the valence-band top, the formation energy is 2.17 eV at a charge of +2. By these runs that charge is never stable, and in a larger cell the defect may not keep it.", "The chemical potentials rest on energies at 0 K in r²SCAN, by our DFT code, of the elements, the host and any competing phases, each relaxed within its symmetry and searched for lower magnetic states in small cells. Those phases were picked from lists of known and predicted crystals by earlier calculations and learned potentials' estimates, so one may have been missed. Unmeasured cells that seem to be only the host with a little of the guest weren't counted."], "on HSE06": ["Our DFT code then relaxed the perfect cell and three of the defect's structures in HSE06, on the same lattice. The perfect cell's atoms hardly moved. The valence-band top and the gap of 0.68 eV are HSE06's by our DFT code for the crystal's own cell, whose atoms were relaxed likewise, but on a k-mesh and with its symmetry kept. That hardly changed the gap.", "At each structure's end our DFT code searched for a lower electronic state, with the net spin free. The atoms were held in that search, so it can miss a state that is lower only once they have moved. For the states that count it found none more than 0.03 eV lower.", "With r²SCAN, VASP also relaxed the states that are stable or nearly so in a larger supercell, of 140 atoms whose images lie 13.6 Å apart, and corrected them likewise. That changed their energies by −0.06 eV at 0. In that cell they and the perfect crystal were last relaxed with four k-points in place of one, which by itself changed their energies by up to 0.01 eV. HSE06 wasn't run in that cell, and its energies at those charges are given the same changes. Any other charge takes the change of the nearest one that was repeated.", "The defect is neutral at every Fermi level, with no level found in the gap. No positive state was found to be stable in the gap. No negative state was found to be stable in the gap.", "Counting from the valence-band top, the study from r²SCAN's energies, in the same gap, has no level in the gap.", "At a charge of 0, it has 4 N at 1.95 Å, where In had 4 N at 2.16 Å.", "The defect's own relaxation in HSE06 gained 0.02 eV at +2, 0.02 eV at +1 and 0.01 eV at 0."], "on DD-RSH-CAM": ["Our DFT code then relaxed the perfect cell and three of the defect's structures in DD-RSH-CAM, on the same lattice. The perfect cell's atoms hardly moved. The valence-band top and the gap of 0.68 eV are DD-RSH-CAM's by our DFT code for the crystal's own cell, whose atoms were relaxed likewise, but on a k-mesh and with its symmetry kept. That hardly changed the gap. DD-RSH-CAM's share of exact exchange falls from 100% at short range to 14% at long range, which is the inverse of the crystal's electronic permittivity, and is half way between at 0.4 Å.", "At each structure's end our DFT code searched for a lower electronic state, with the net spin free. The atoms were held in that search, so it can miss a state that is lower only once they have moved. For the states that count it found none more than 0.03 eV lower.", "With r²SCAN, VASP also relaxed the states that are stable or nearly so in a larger supercell, of 140 atoms whose images lie 13.6 Å apart, and corrected them likewise. That changed their energies by −0.06 eV at 0. In that cell they and the perfect crystal were last relaxed with four k-points in place of one, which by itself changed their energies by up to 0.01 eV. DD-RSH-CAM wasn't run in that cell, and its energies at those charges are given the same changes. Any other charge takes the change of the nearest one that was repeated.", "The defect is neutral at every Fermi level, with no level found in the gap. No positive state was found to be stable in the gap. No negative state was found to be stable in the gap.", "Counting from the valence-band top, the study from r²SCAN's energies, in HSE06's gap of 0.7 eV, has no level in the gap.", "At a charge of 0, it has 4 N at 1.94 Å, where In had 4 N at 2.16 Å.", "The defect's own relaxation in DD-RSH-CAM gained 0.01 eV at +2, 0.03 eV at +1 and 0.01 eV at 0."]}, "run_times": ["HSE06 single point, with a search for lower states, in our DFT code (72 atoms): 301 s on 8 vCPUs (AMD EPYC).", "HSE06 relaxation, with a search for lower states, in our DFT code, 4 runs (72 atoms): 306 to 2,406 s each on 8 vCPUs (AMD EPYC, Intel Xeon).", "HSE06 band edges of the host in our DFT code (4 atoms): 7 s on 16 vCPUs (AMD EPYC).", "HSE06 relaxation of the host's own cell in our DFT code (4 atoms): 11 s on 8 vCPUs (AMD EPYC).", "DD-RSH-CAM single point, with a search for lower states, in our DFT code (72 atoms): 409 s on 8 vCPUs (AMD EPYC).", "DD-RSH-CAM relaxation, with a search for lower states, in our DFT code, 4 runs (72 atoms): 298 to 2,085 s each on 8 vCPUs (AMD EPYC, Intel Xeon).", "DD-RSH-CAM band edges of the host in our DFT code, 2 runs (4 atoms): 10 to 19 s each on 16 vCPUs (AMD EPYC, Intel Xeon).", "DD-RSH-CAM relaxation of the host's own cell in our DFT code (4 atoms): 12 s on 8 vCPUs (AMD EPYC).", "HSE06 single point of a reference in our DFT code, 2 runs (1 atoms): 12 to 24 s each on 8 vCPUs (AMD EPYC).", "r²SCAN single point, with a search for lower states, in our DFT code, 2 runs (72 atoms): 78 to 297 s each on 8 vCPUs (Intel Xeon).", "r²SCAN single point of a reference in our DFT code, 2 runs (1 atoms): 3 to 5 s each on 8 vCPUs (AMD EPYC)."]}